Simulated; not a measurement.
{"formula": "PbSn3Te4", "space_group": "Cmmm", "property": "surface energy and band edges", "of": {"face": "(2 0 1)", "termination": "PbSn3Te4, with PbSn3Te4 at 3.19 Å beneath it as cut"}, "method": {"name": "r²SCAN+rVV10 on a slab, with HSE06 for the band edges that are marked so", "program": "dft", "known_error": "In our tests on ten faces, ionisation energies were on average 0.4 eV off in HSE06 and 0.8 in r²SCAN, and up to 1.1 and 1.7 too low (MgO), and seven faces' affinities 0.3 and 0.4 eV off on average, and up to 0.9 and 1.2; the surface energy is untested."}, "notes": ["The cut breaks 7.4 Sn–Te (3.15 to 3.19 Å) and 2.5 Pb–Te (3.22 Å) bonds per nm², for the two new faces together.", "The slab is bare and stoichiometric. A learned potential (PET-OMat) chose its cut and starting positions, from which r²SCAN+rVV10 relaxed it, with its middle held. A reconstruction may have been missed.", "The remaining notes are on the crystal's structure and ground state.", "Without spin–orbit coupling, the gap in r²SCAN+rVV10 of a compound of Pb, Bi or Po can be far wider than the real one, as it is in PbTe and Bi₂Te₃.", "With spin–orbit coupling a gap in r²SCAN+rVV10 is usually too narrow, so it needn't be nearer the real one than the gap without."], "caution": "Some of these results are doubtful; see the notes after them.", "values": {"surface_energy_J_per_m2": 0.33, "ionisation_energy_eV": 3.87, "electron_affinity_eV": 3.76, "ionisation_energy_hse06_eV": 3.95, "electron_affinity_hse06_eV": 3.71, "gap_at_face_eV": 0.1, "tensile_surface_stress_averaged_over_directions_N_per_m": -0.1, "outer_atoms_move_out_from_slab_middle_A": {"Te": 0.0, "Sn": -0.15, "Pb": -0.11}}, "structure": {"cell": {"a": 9.016, "b": 12.749, "c": 4.507}, "sites": [["Pb", "2a", 0, 0, 0], ["Sn", "2b", 0.5, 0, 0], ["Sn", "4f", 0.25, 0.25, 0.5], ["Te", "4h", 0.2554, 0, 0.5], ["Te", "4i", 0, 0.2526, 0]], "relaxed_in": "r²SCAN+rVV10", "starting_structure": "a calculated one from the Alexandria database", "slab": {"atoms": 48, "thickness_A": 19.1, "surface_cell": {"a": 9.01, "b": 9.01, "gamma": 90.0}}}, "ground_state": {"method": "r²SCAN+rVV10", "program": "dft", "energy_above_hull_meV_per_atom": 5, "magnetic_order": "none"}, "notes_on_the_results": {"notes": ["The values leave out spin–orbit coupling, which takes the crystal's gap from 0.10 to 0.00 eV, and can move both band edges. If it inverts the bands, the real face may have states that cross the gap."]}, "run_times": {"this_property": ["The learned potential PET-OMat, first guess at the structure, which DFT may not use (8 atoms): 8 s on 4 vCPUs (AMD EPYC).", "The learned potential PET-OMat, screening and relaxations of candidate slabs, 3 runs (at most 128 atoms): from 38 s (1 face) to 2.6 min (13 faces) on 16 vCPUs (AMD EPYC), summing to 4.1 min.", "r²SCAN+rVV10 relaxation in a fixed cell, 7 runs (cell with vacuum): from 13 s (16 atoms, 15 k-points, 4 steps) to 45 s (48 atoms, 9 k-points, 5 steps) on 16 vCPUs (AMD EPYC), summing to 3.6 min.", "r²SCAN+rVV10 single point, 8 runs: from 9 s (16 atoms, 80 k-points) to 72 s (48 atoms, 16 k-points, cell with vacuum) on 16 vCPUs (AMD EPYC), summing to 3.9 min.", "r²SCAN+rVV10 single point, 6 runs: from 11 s (8 atoms, 176 k-points) to 48 s (16 atoms, 28 k-points, cell with vacuum) on 4 vCPUs (AMD EPYC), summing to 2.4 min.", "r²SCAN+rVV10 single point with band energies, 3 runs (cell with vacuum): from 35 s (24 atoms, 28 k-points, bands at 18 k-points) to 2.0 min (48 atoms, 16 k-points, bands at 14 k-points) on 16 vCPUs (AMD EPYC), summing to 3.4 min.", "r²SCAN+rVV10 single point with band energies, 2 runs (8 atoms, bands at 1 k-point): 8 s (54 k-points) and 9 s (105 k-points) on 4 vCPUs (AMD EPYC).", "HSE06 single point with band energies, 4 runs (8 atoms, 54 k-points): from 23 s to 29 s (both of those: bands at 4 k-points) on 16 vCPUs (AMD EPYC), summing to 1.7 min.", "HSE06 single point, 3 runs (cell with vacuum): from 4.2 min (16 atoms, 8 k-points) to 33 min (32 atoms, 4 k-points) on 16 vCPUs (AMD EPYC), summing to 58 min.", "Together these used 20 vCPU-hours.", "These runs were for 4 cuts of its faces together."]}}